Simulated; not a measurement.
{"formula": "Th2O(PO4)2", "space_group": "Cmce", "property": "doping limits", "method": {"name": "r²SCAN supercells of the charged native defects, at one k-point, corrected for their size, and set against HSE06's band edges", "program": "VASP 6.6.1, with our DFT code for the band edges and the permittivity, and pydefect 0.10.1 for the correction", "known_error": "Where two crystals' limits differed by 0.75 eV or more, the one with the lower value had reached the higher measured carrier density in 26 of 26 p-type pairs, mostly against three oxides, and 36 of 47 n-type ones, and in wide gaps the limits can be too hopeful by 0.7 eV or more."}, "notes": ["The limits are from vacancies of Th, P and O; the vacancy of a whole PO₄ ion; interstitial Th, P and O; the antisites O on Th, O on P, Th on O, P on O and P on Th. Of the sites of O, only three were calculated. Net charges are in brackets, with any spin. With its electrons paired, each is taken at its usual charges, or, if it has none, at growing charges of both signs, up to one that is too great for it, and beyond 4 only as far as its ions' full charges lead. Unpaired electrons are tried where one of those states has a level for them. A listed state needn't be the defect's stable one anywhere in the gap, and at a high charge may include carriers that the host traps beside it. No molecular ion was calculated as an interstitial. The supercell has 104 atoms, and its images lie 11.7 Å apart. There, at one mean-value k-point, away from Γ, VASP relaxed 122 defect structures with PBEsol, and then, with r²SCAN, each defect's best at each charge that it held. A relaxation stops, often at its first step in the second functional, once it is predicted to gain under 4 meV more in the first or 8 meV in the second, and that gain is counted. One that runs out of steps may have up to 50 meV left. The size correction (after Kumagai and Oba) uses a static permittivity of 8.7 to 9.6 by axis.", "A limit is the Fermi level at which the first of these native defects costs nothing, and says nothing of whether a dopant dissolves or is shallow.", "The remaining notes are on the crystal's structure and ground state.", "The gap in r²SCAN is typically 20 to 30% too narrow, by our tests."], "caution": "Some of these results are doubtful; see the notes after them.", "values": {"host_band_gap_eV": 6.95, "p_type_limit_above_valence_band_eV": 1.32, "n_type_limit_below_conduction_band_eV": 1.33, "growth_for_these_limits": "the best for each doping", "are_only_lower_bounds": true}, "structure": {"cell": {"a": 7.219, "b": 9.266, "c": 12.915}, "sites": [["Th", "8f", 0, 0.2072, 0.0725], ["P", "8f", 0, 0.1104, 0.3595], ["O", "4a", 0, 0, 0], ["O", "8f", 0, 0.0519, 0.6236], ["O", "8f", 0, 0.1462, 0.2448], ["O", "16g", 0.167, 0.1822, 0.416]], "relaxed_in": "r²SCAN", "starting_structure": "a calculated one from the Materials Project"}, "ground_state": {"method": "r²SCAN", "program": "our DFT code", "energy_above_hull_meV_per_atom": 9, "magnetic_order": "none"}, "notes_on_the_results": {"notes": ["Aligned by the mean electrostatic potential, HSE06's valence-band top lies 0.79 eV below r²SCAN's, and its conduction-band bottom 0.38 eV above r²SCAN's, whose gap is 5.78 eV with the supercell's settings. These values leave out spin–orbit coupling, which narrows the ground state's gap by 0.10 eV. HSE06 can make a gap this wide too narrow, and both limits too hopeful. In our tests the limits were up to 0.7 eV too hopeful in main-group oxides and nitrides, and the gaps fell shortest in salts, while those of titanates and a tantalate were about right. The chemical potentials are bounded by the crystal's competing phases, calculated in our DFT code with r²SCAN at 0 K, and by O₂ at 1000 K and 1 bar, with free energies from CODATA and the NIST-JANAF tables. Any lower form of its own formula is ignored. These energies put the crystal 9 meV per atom above its competing phases of other formulas, which is within the functional's error, so it is taken as level with them, which narrows the chemical potentials' range or fixes them.", "p-type limit: 1.32 eV, counted from the valence-band top into the gap. With the Fermi level there, interstitial Th (4+) costs nothing. This is with chemical potentials, counted from the elements at 0 K, of −10.38 eV for Th, −6.08 eV for P and −1.10 eV for O, in equilibrium with O₂ gas at 1000 K and 1 bar, solid ThO₂ from the Materials Project and solid Th₄(PO₄)₄(P₂O₇) from the Materials Project.", "In that growth, with the Fermi level at the valence-band top, the formation energies, in the order in which the donors would pin it, are −5.29 eV for interstitial Th (4+), −2.52 eV for the O vacancy (2+), −4.31 eV for Th on O (6+), −2.03 eV for the PO₄ vacancy (3+), −1.35 eV for interstitial Th (3+, spin 1/2), −2.22 eV for Th on O (5+, spin 1/2), −1.39 eV for Th on O (4+), −0.47 eV for P on O (5+), 1.30 eV for P on O (4+, spin 1/2), 2.38 eV for Th on O (3+, spin 1/2), 1.76 eV for the PO₄ vacancy (2+, spin 1/2), 1.83 eV for P on Th (2+, spin 1/2), 2.92 eV for P on O (3+), 1.04 eV for the O vacancy (+, spin 1/2), 4.78 eV for P on O (2+, spin 1/2), 2.41 eV for P on Th (+), 7.27 eV for Th on O (2+), 7.39 eV for O on Th (2+, spin 1), 7.58 eV for P on O (+), 7.93 eV for O on Th (+, spin 1/2), 9.29 eV for O on P (+) and 12.37 eV for Th on O (+, spin 1/2). For interstitial P (5+) there is only a rough estimate from PBEsol, by which it would pin the Fermi level later. Interstitial Th (4+) has 8 O at 2.27 to 2.74 Å, and one O atom has moved 1.0 Å towards it.", "n-type limit: 1.33 eV, counted from the conduction-band bottom into the gap. With the Fermi level there, interstitial O (2−) costs nothing. This is with chemical potentials, counted from the elements at 0 K, of −5.52 eV for Th, 0.00 eV for P and −3.53 eV for O, in equilibrium with elemental P, solid ThO₂ from the Materials Project and solid Th₄(PO₄)₄(P₂O₇) from the Materials Project.", "In that growth, with the Fermi level at the conduction-band bottom, the formation energies, in the order in which the acceptors would pin it, are −2.66 eV for interstitial O (2−), −2.98 eV for P on O (3−), −0.97 eV for P on O (−), −3.78 eV for the Th vacancy (4−), −4.36 eV for the P vacancy (5−), −0.91 eV for P on O (2−, spin 1/2), −1.37 eV for the P vacancy (4−, spin 1/2), −0.43 eV for the Th vacancy (3−, spin 1/2), −0.10 eV for O on Th (4−), 1.74 eV for O on P (4−, spin 1/2), 2.72 eV for O on Th (3−, spin 1/2), 4.96 eV for Th on O (4−), 4.63 eV for Th on O (3−, spin 1/2), 1.55 eV for interstitial O (−, spin 1/2), 5.14 eV for O on P (3−), 4.62 eV for Th on O (2−), 5.72 eV for O on Th (2−, spin 1), 8.26 eV for O on P (2−, spin 1/2), 5.34 eV for Th on O (−, spin 1/2), 10.61 eV for O on Th (−, spin 1/2) and 13.11 eV for O on P (−). Where a defect costs more at a greater charge, by these energies it never takes that charge with the Fermi level in the gap. For O on Th (6−), O on P (7−) and a lower form of Th on O (4−) there is only a rough estimate from PBEsol, by which each would pin the Fermi level later. Interstitial O (2−) has 1 P at 1.61 Å, and one O atom has moved 1.0 Å away from it.", "O on Th (4+), O on Th (3+), O on P (3+), O on P (2+), P on O (7+) and P on O (6+) are left out, since each doesn't hold that charge here, and takes electrons from the valence band or from distant atoms. O on P (5−) is left out, since it gave no energy, so a limit may in truth lie deeper in the gap. Whether a defect holds a charge was tested only in PBEsol or r²SCAN, so a state that is left out might be held with the Fermi level between r²SCAN's band edge and HSE06's. One of the runs for each of O on Th (2−, spin 1), O on Th (4−), O on Th (6−) and P on O (3−) gave no usable energy, so a cheaper form may have been missed."]}, "run_times": {"this_property": ["Our DFT code, r²SCAN single point (26 atoms, 24 k-points): 16 s on 4 vCPUs (Intel Xeon).", "Our DFT code, HSE06 single point (26 atoms, 16 k-points): 49 s on 16 vCPUs (AMD EPYC).", "Our DFT code, r²SCAN single point with band energies (26 atoms, 75 k-points, bands at 4 k-points): 6 s on 16 vCPUs (AMD EPYC).", "Our DFT code, r²SCAN DFPT Γ-point phonons, permittivity and Born charges with their ground state (26 atoms, 24 k-points, further k-points of its own for the field's response): 84 s on 16 vCPUs (Intel Xeon).", "pydefect, finite-size charge corrections, 164 runs: 1 to 4 s each on 4 vCPUs, summing to 5.8 min.", "Its runs, timed or not, include those on the perfect crystal, and any on an element, but not those behind its hull of competing phases."]}}